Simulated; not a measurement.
{"subject": "Segregation of Ta to the coincidence interface of Rh(111) with Ti-terminated TiN(111)", "series": ["Guests at the coincidence interface of Rh(111) with Ti-terminated TiN(111), in which the guest changes", "Ta at the interfaces of Rh (fcc), in which the other material or the faces that meet changes"], "method": "Plane-wave PAW r²SCAN, at a cutoff of 510 eV, with no spin–orbit coupling, zero-point energy or entropy. The periodic cell has 187 sites and one guest for every 1.00 nm² of the interface, 10.7 Å from its images. Its size is fixed, and its second interface, whose atoms are held, is 13.2 Å away across the Rh. The learned potential PET-MAD proposed forms at the interface from 27 starts. r²SCAN relaxed 7 of those forms, mostly the likeliest to be lowest. The perfect crystal, in a cell of 108 sites, was searched likewise. The starts had the guest both on sites and in holes, and an atom that it replaces goes to the perfect crystal. A guest beside a vacancy wasn't tried, and a large one may lie lower there. Nor was it tried on the sites of the TiN or inside that, where it may lie lower. Relaxations ran to 0.015 eV/Å, looser than the program's default, on 4 k-points with a Gaussian smearing of 0.25 eV. Each energy is a single point on 25 k-points, at a smearing of 0.15 eV, with a search for lower electronic states, extrapolated to no smearing. In those the program solves a few k-points and interpolates to the rest, which isn't its default, and the search's trials take a coarser mesh. The other cells' meshes are about as dense. The other methods are such single points on r²SCAN's lowest structures, scaled to their own volume of Rh: PBEsol (480 eV, lengths × 0.9943) and RPBE (480 eV, lengths × 1.0142). Neighbours are an element's atoms up to 1.25 times as far as its nearest. A segregation energy is a form's energy less that of the guest's lowest form in the perfect crystal, so a negative one means that the interface binds it. Whether the guest would dissolve or precipitate isn't tested.", "known_errors": "In our tests on 6 cases at interfaces, twice the area moved the lowest segregation energy by 0.04 eV on average (8% of the mean size, and at most 0.11 eV), and the change in the work of separation by 0.07 eV on average (8% of the mean size, and at most 0.18 eV). Harder searches on other potentials found a form over 0.05 eV lower, in the bulk or at the interface, in none of 20 random cases, and on the faces in 4 of 20. None of those tests had a compound wire or SiO2. ", "lab_check": "Too few measurements could be compared to pass or fail our segregation energies at interfaces. Against the only one, a loosely measured enthalpy at Al's interface with Al₂O₃, r²SCAN bound the guest too weakly, by 57% of the measured size.", "clean_interface": {"method": "r²SCAN", "surface_cells_of_wire_and_partner": [16, 13], "angle_between_their_shortest_lattice_vectors_deg": 13.9, "wire_strain_percent": 0, "partner_principal_strains_percent": [-0.4, -0.4], "wire_thickness_A": 13.2, "partner_thickness_A": 9.4, "wire_atoms_in_a_full_layer": 16, "wire_atoms_added_at_the_interface": 0, "wires_outer_layers": [{"atoms": 16, "spacing_from_the_partners_first_layer_A": 2.15}], "pairs_across_the_interface": {"Rh-N": {"shortest_A": 3.32}, "Rh-Ti": {"shortest_A": 2.34, "within_3.62_A": {"pairs_per_nm2": 54.0, "mean_A": 2.91}}}, "work_of_separation_J_m2": 5.56, "work_of_parting_one_layer_within_the_wire_J_m2": 3.4, "found_by": "learned potentials' searches over translations and the number of the wire's atoms, with the lowest forms relaxed in r²SCAN. The orientation and termination were chosen, and the interface was kept sharp."}, "in_the_perfect_crystal": [{"form": "in place of Rh", "r²SCAN": {"site_without_the_guest": {"neighbours": "12 Rh at a mean 2.69 Å", "Voronoi_volume_A3": 13.7}, "guest_to_neighbours_A": {"Rh": [2.69, 2.69, 2.69, 2.69, 2.69, 2.69, 2.69, 2.69, 2.69, 2.69, 2.69, 2.69]}, "guest_Voronoi_volume_A3": 13.7, "largest_move_of_the_host_A": 0.03, "guest_Bader_charge_e": 1.62, "guest_Hirshfeld_moment_muB": 0.0}, "PBEsol": {"guest_Hirshfeld_moment_muB": 0.0}, "RPBE": {"guest_Hirshfeld_moment_muB": 0.0}}], "at_the_interface": [{"form": "in place of Rh, 3.3 Å from the plane", "such_places_per_nm2": 3.0, "r²SCAN": {"site_without_the_guest": {"neighbours": "12 Rh at a mean 2.70 Å", "Voronoi_volume_A3": 13.9}, "guest_to_neighbours_A": {"Rh": [2.66, 2.67, 2.67, 2.67, 2.69, 2.69, 2.69, 2.71, 2.71, 2.72, 2.76, 2.78]}, "guest_Voronoi_volume_A3": 13.9, "largest_move_of_the_host_A": 0.03, "guest_Bader_charge_e": 1.59, "guest_Hirshfeld_moment_muB": 0.0, "segregation_energy_eV": 0.21}, "PBEsol": {"guest_Hirshfeld_moment_muB": 0.0}, "RPBE": {"guest_Hirshfeld_moment_muB": 0.0}}, {"form": "in place of Rh, 3.3 Å from the plane", "such_places_per_nm2": 3.0, "r²SCAN": {"site_without_the_guest": {"neighbours": "12 Rh at a mean 2.71 Å", "Voronoi_volume_A3": 14.0}, "guest_to_neighbours_A": {"Rh": [2.66, 2.66, 2.67, 2.68, 2.7, 2.71, 2.71, 2.71, 2.72, 2.73, 2.76, 2.77]}, "guest_Voronoi_volume_A3": 14.0, "largest_move_of_the_host_A": 0.04, "guest_Bader_charge_e": 1.59, "guest_Hirshfeld_moment_muB": 0.0, "segregation_energy_eV": 0.22}}, {"form": "in place of Rh, 3.3 Å from the plane", "such_places_per_nm2": 3.0, "r²SCAN": {"site_without_the_guest": {"neighbours": "12 Rh at a mean 2.71 Å", "Voronoi_volume_A3": 14.0}, "guest_to_neighbours_A": {"Rh": [2.65, 2.67, 2.68, 2.68, 2.7, 2.7, 2.72, 2.72, 2.72, 2.74, 2.74, 2.78]}, "guest_Voronoi_volume_A3": 14.1, "largest_move_of_the_host_A": 0.04, "guest_Bader_charge_e": 1.59, "guest_Hirshfeld_moment_muB": 0.0, "segregation_energy_eV": 0.25}}, {"form": "in place of Rh, 3.4 Å from the plane", "such_places_per_nm2": 3.0, "r²SCAN": {"site_without_the_guest": {"neighbours": "12 Rh at a mean 2.70 Å", "Voronoi_volume_A3": 13.9}, "guest_to_neighbours_A": {"Rh": [2.65, 2.66, 2.66, 2.68, 2.68, 2.69, 2.7, 2.71, 2.71, 2.72, 2.75, 2.81]}, "guest_Voronoi_volume_A3": 13.9, "largest_move_of_the_host_A": 0.07, "guest_Bader_charge_e": 1.59, "guest_Hirshfeld_moment_muB": 0.0, "segregation_energy_eV": 0.29}}, {"form": "in place of Rh, 3.3 Å from the plane", "such_places_per_nm2": 3.0, "r²SCAN": {"site_without_the_guest": {"neighbours": "12 Rh at a mean 2.70 Å", "Voronoi_volume_A3": 13.9}, "guest_to_neighbours_A": {"Rh": [2.66, 2.67, 2.68, 2.68, 2.7, 2.7, 2.7, 2.7, 2.71, 2.72, 2.72, 2.76]}, "guest_Voronoi_volume_A3": 13.9, "largest_move_of_the_host_A": 0.05, "guest_Bader_charge_e": 1.59, "guest_Hirshfeld_moment_muB": 0.0, "segregation_energy_eV": 0.31}}, {"form": "in place of Rh, 3.4 Å from the plane (the tightest site)", "such_places_per_nm2": 1.0, "r²SCAN": {"site_without_the_guest": {"neighbours": "12 Rh at a mean 2.68 Å", "Voronoi_volume_A3": 13.7}, "guest_to_neighbours_A": {"Rh": [2.66, 2.67, 2.67, 2.68, 2.68, 2.68, 2.69, 2.69, 2.69, 2.71, 2.72, 2.72]}, "guest_Voronoi_volume_A3": 13.7, "largest_move_of_the_host_A": 0.04, "guest_Bader_charge_e": 1.59, "guest_Hirshfeld_moment_muB": 0.0, "segregation_energy_eV": 0.36}}, {"form": "in place of Rh, 1.1 Å from the plane (the roomiest site)", "such_places_per_nm2": 3.0, "r²SCAN": {"site_without_the_guest": {"neighbours": "2 Ti at a mean 2.62 Å, 9 Rh at a mean 2.71 Å and 2 N at a mean 3.71 Å", "Voronoi_volume_A3": 14.2}, "guest_to_neighbours_A": {"Rh": [2.53, 2.59, 2.62, 2.62, 2.63, 2.69, 2.7, 2.74, 2.82], "Ti": [2.77, 3.0, 3.35]}, "guest_Voronoi_volume_A3": 14.4, "largest_move_of_the_host_A": 0.09, "guest_Bader_charge_e": 1.18, "guest_Hirshfeld_moment_muB": 0.0, "segregation_energy_eV": 1.6}}], "lowest_form": {"segregation_energy_eV": {"r²SCAN": 0.21, "PBEsol": 0.12, "RPBE": 0.15}, "agreement": "The methods agree on the sign. In r²SCAN, PBEsol and RPBE the guest prefers the bulk. They span 0.09 eV, or 43% of the largest."}, "cohesion": {"method": "The cell is parted between its two materials by 13 Å of vacuum, with a dipole correction, and relaxed. The change in the work of separation is the guest's energy on the faces less that in its lowest form at the interface (Rice and Wang's measure), so a positive one strengthens it and a negative one embrittles it. This is ideal brittle parting, with no plasticity, and it matters only as far as the guest gathers there. r²SCAN relaxed 2 of the potential's forms on the faces. The two materials stay joined at the cell's second interface.", "lab_check": "This sort missed its lab check, of the sign of a guest's effect on adhesion. With the guest in the lowest form that counted on either face, r²SCAN (in some cases r²SCAN+rVV10) had the right sign in 12 of 13 cases where it lowers a measured adhesion, and in 6 of 11 where it raises one (3 of 11 before we found values on oxides' faces unsound, and stopped counting them). With the guest kept on the wire's face those were 9 of 13 and 9 of 11. Most of the measurements are loose, and a bare face can be far more reactive than a real one.", "doubts": ["Some of these results are doubtful; see the notes after them."], "with_the_guest_on_the_face_of_the_wire": {"form": "in place of Rh, 2.1 Å beneath the outermost plane of the face of Rh", "r²SCAN": {"site_without_the_guest": {"neighbours": "12 Rh at a mean 2.68 Å", "Voronoi_volume_A3": 13.6}, "guest_to_neighbours_A": {"Rh": [2.62, 2.62, 2.62, 2.68, 2.68, 2.68, 2.68, 2.68, 2.68, 2.75, 2.75, 2.75]}, "guest_Voronoi_volume_A3": 13.6, "largest_move_of_the_host_A": 0.05, "guest_Bader_charge_e": 1.66, "guest_Hirshfeld_moment_muB": 0.02, "change_in_work_function_eV": -0.04, "segregation_energy_eV": -0.32}, "PBEsol": {"guest_Hirshfeld_moment_muB": 0.0}, "RPBE": {"guest_Hirshfeld_moment_muB": 0.0}, "change_in_work_of_separation_eV_per_guest": {"r²SCAN": -0.53, "PBEsol": -0.41, "RPBE": -0.44}, "at_this_coverage": {"r²SCAN": {"J_m2": -0.08, "percent_of_the_clean_work": -1.5}}, "agreement": "The methods agree on the sign. In r²SCAN, PBEsol and RPBE it lowers the work of separation of the interface. They span 0.12 eV, or 23% of the largest."}, "with_the_guest_on_the_face_of_the_other_material": {"form": "added, 2.0 Å beyond the outermost plane of the face of TiN", "r²SCAN": {"guest_to_neighbours_A": {"Ti": [2.61, 2.61, 2.61]}, "largest_move_of_the_host_A": 0.07, "guest_Bader_charge_e": -0.74, "guest_Hirshfeld_moment_muB": 1.81, "change_in_work_function_eV": -0.59, "segregation_energy_eV": 4.34}, "PBEsol": {"guest_Hirshfeld_moment_muB": 1.53}, "RPBE": {"guest_Hirshfeld_moment_muB": 1.7}, "change_in_work_of_separation_eV_per_guest": {"PBEsol": 4.36, "RPBE": 4.02}, "at_this_coverage": {"r²SCAN": {"J_m2": 0.66, "percent_of_the_clean_work": 11.9}}}, "notes_on_the_results": {"doubts": ["In r²SCAN, PBEsol and RPBE, on the faces, the cell without the guest is magnetic, and the guest can change its moments.", "The clean Rh parts more easily within itself, so this isn't where the joint would break, and its own atoms may also gain by staying on the other face."]}}, "structure": {"about": "The lowest form at the interface, relaxed in r²SCAN, in Å, from the guest outwards. The interface is normal to z.", "cell": [[10.749, 0.0, 0.0], [-5.375, 9.309, 0.0], [5.375, -3.103, 22.64]], "atoms": "Ta 0.00 0.00 0.00; Rh 2.66 0.01 -0.03; Rh 1.29 2.34 -0.04; Rh -1.37 2.29 -0.04; Rh -1.33 -2.32 -0.06; Rh 1.31 0.77 -2.22; Rh -2.69 -0.02 -0.03; Rh 1.36 -2.32 -0.06; Rh -1.29 -0.80 2.25; Rh -0.01 -1.54 -2.23; Rh -1.36 0.76 -2.22; Rh -0.02 1.56 2.27; Rh 1.41 -0.81 2.25; Rh 0.07 -3.13 2.11; Rh 2.68 -1.55 -2.23; Rh 2.63 1.62 2.24; Rh -0.04 3.09 -2.23; Rh -2.71 -1.56 -2.23; Rh -2.75 1.49 2.24; Ti 0.34 -0.09 4.37; Rh 3.96 2.34 -0.06; Rh -2.66 -3.02 2.22; Rh -0.04 4.63 -0.02; Rh -1.42 3.81 2.24; Rh 4.00 0.77 -2.23; Rh 4.01 -2.35 -0.02; Rh 2.65 3.10 -2.24; Rh -4.07 2.28 -0.06; Rh -2.72 3.08 -2.24; Rh 1.32 -3.89 -2.25; Rh 1.32 -0.78 -4.42; Rh -1.37 -3.88 -2.25; Rh 4.01 -0.82 2.27; Rh -0.03 1.55 -4.43; Rh -1.37 -0.77 -4.42; Rh -4.06 0.76 -2.24; Rh 1.30 3.95 2.25; Rh -4.08 -0.76 2.28; Rh 2.72 -3.20 2.23; Ti -1.66 2.05 4.38; Ti -2.56 -0.82 4.37; Ti 1.21 2.71 4.38; Ti -0.53 -2.95 4.36; Rh 5.34 -0.01 -0.02; Rh -2.72 4.61 -0.05; Rh 2.66 1.55 -4.45; Rh -0.02 -3.12 -4.43; Rh -2.73 1.55 -4.45; Ti 2.43 -2.24 4.37; Ti 3.29 0.56 4.36; N -0.88 -1.31 5.55; N -0.03 1.55 5.58; N 2.02 -0.58 5.56; Rh -4.11 3.81 2.10; Rh 5.35 -1.55 -2.22; Rh 4.00 -3.89 -2.22; Rh 4.00 -0.79 -4.42; Rh -1.36 3.86 -4.42; Rh 1.31 3.87 -4.42; Rh 2.67 -3.12 -4.41; Rh -2.71 -3.09 -4.41; Rh -4.06 -0.77 -4.42; Rh -5.50 1.54 2.21; N -2.90 0.83 5.56; Ti -4.54 1.31 4.36; N 1.18 -3.44 5.51; Rh 5.39 -3.09 2.26; Rh -5.41 3.09 -2.24; Rh -0.01 0.00 -6.62; N 2.86 2.24 5.55; Ti 4.11 3.37 4.36; Ti -1.27 0.35 6.76; Ti 1.69 -5.08 4.36; N -2.08 3.71 5.56; Ti 0.79 -1.78 6.74; Ti 1.62 1.08 6.76; Ti 5.34 -1.55 4.38; Rh 6.71 -2.32 -0.02; Rh -1.36 -2.29 -6.59; Rh -5.40 4.65 -0.10; Rh -4.06 3.86 -4.41; Rh 1.36 -2.35 -6.60; N -1.70 -4.22 5.51; Rh 2.67 -0.02 -6.63; Rh 1.30 2.34 -6.63; Rh -1.38 2.31 -6.63; Rh -5.42 1.54 -4.42; Rh -2.74 0.00 -6.63; N 4.09 -2.73 5.54; N 4.95 0.12 5.54; Ti -0.45 3.22 6.76; Ti -2.11 -2.52 6.75; Rh 5.36 -3.11 -4.42; Ti 4.54 -4.39 4.36; Ti 3.69 -1.06 6.76; Ti -3.33 2.51 6.74; N -4.96 3.00 5.51; N 0.38 -0.12 8.01; Rh 6.68 -3.88 -2.23; Rh 4.03 -2.35 -6.61; Rh -4.06 -2.31 -6.61; Rh -4.10 2.30 -6.60; Rh -0.01 4.67 -6.62; Rh -6.76 3.96 2.10; Ti -0.03 -4.66 6.71; Ti 2.86 -3.93 6.74; Ti 4.53 1.79 6.74; N -2.51 -0.85 8.00; N -1.69 2.02 8.01; Rh -2.69 4.62 -6.59; N -0.45 -2.99 7.98; Rh -5.43 -0.02 -6.61; N 1.21 2.74 8.01; N 2.44 -2.26 7.99; N 3.28 0.60 8.00; Rh -6.76 3.88 -4.41; Rh 0.07 -1.55 -8.87; Rh -1.34 0.75 -8.92; Rh 1.31 0.81 -8.92; N 6.99 -2.05 5.54; Rh 8.01 -4.63 -0.06; N -4.57 1.31 7.99; Ti 7.38 -3.74 4.37; Ti -0.85 -1.32 9.25; Rh -2.67 -1.50 -8.89; Ti -0.03 1.55 9.28; Rh 2.69 -1.63 -8.88; Rh -0.06 3.08 -8.92; Ti 5.74 -3.23 6.76; Ti 6.59 -0.36 6.76; Ti 2.05 -0.59 9.25; N 4.11 3.46 7.98; N 1.62 -5.13 7.98; N 6.16 -4.92 5.57; Rh -5.40 4.65 -6.56; Ti -2.92 0.82 9.25; N 5.34 -1.55 8.00; Rh -6.79 2.31 -6.60; Rh -2.77 3.01 -8.87; Rh -4.14 0.78 -8.88; Ti 1.20 -3.46 9.24; Ti 2.87 2.28 9.25; N 4.50 -4.42 8.00; Rh -1.35 5.35 -8.89; Ti 4.09 -2.74 9.24; Ti 4.94 0.12 9.24; Rh -5.41 -1.55 -8.91; N -1.24 0.33 10.49; N 0.81 -1.80 10.44; N 1.63 1.11 10.49; Rh -5.49 3.13 -8.76; Ti -4.98 2.98 9.24; N -2.09 -2.53 10.43; N -0.48 3.21 10.49; Rh -4.04 5.34 -8.76; Ti -0.90 -1.31 -11.01; Ti -0.03 1.55 -11.03; N 3.70 -1.05 10.46; Ti 2.03 -0.56 -11.00; Rh -6.82 0.79 -8.89; N -3.36 2.49 10.44; Ti 3.27 -5.61 9.26; N -0.03 -4.66 10.41; Ti -2.89 0.82 -11.00; Rh -8.09 4.70 -6.60; N 2.84 -3.94 10.43; N 7.40 -3.71 7.99; N 4.53 1.81 10.43; Ti 7.82 -5.38 6.74; Ti 7.00 -2.04 9.24; Ti -2.07 3.73 -11.01; Ti -3.79 -2.05 -11.02; Ti 0.77 4.39 -11.00; Ti 4.11 -2.71 -11.02; Ti 6.16 -4.89 9.25; Rh -6.68 5.49 -8.76; N 5.73 -3.23 10.46; N 6.60 -0.38 10.46; Ti -4.90 2.95 -11.01; Ti -5.79 0.09 -11.02; Rh -8.15 3.19 -8.87; Ti -4.18 5.94 -11.01; Ti 9.06 -4.19 9.24; Ti -7.87 2.22 -11.01; Rh -9.39 5.49 -8.88; Ti -7.13 5.07 -11.01; N 7.82 -5.35 10.44"}, "run_times": ["relaxations with the learned potential PET-MAD, which propose the guest's sites, 3 runs (108 to 187 atoms): 137 to 297 s each on 16 vCPUs (AMD EPYC, Intel Xeon).", "r²SCAN relaxation, 4 runs (108 to 109 atoms): 135 to 762 s each on 8 vCPUs (AMD EPYC, Intel Xeon).", "r²SCAN single point, with a search for lower electronic states, in the DFT code, 3 runs (108 to 187 atoms): 35 to 129 s each on one H200.", "r²SCAN single point, with a search for lower electronic states, in the DFT code, 7 runs (108 to 187 atoms): 391 to 5,670 s each on 16 vCPUs (AMD EPYC, Intel Xeon).", "PBEsol stresses of the perfect crystal, for its lattice, in the DFT code (1 atoms): 6 s on 16 vCPUs (AMD EPYC).", "PBEsol single point, with a search for lower electronic states, in the DFT code (108 atoms): 143 s on 16 vCPUs (Intel Xeon).", "PBEsol single point, with a search for lower electronic states, in the DFT code, 4 runs (108 to 188 atoms): 25 to 84 s each on one H100.", "RPBE stresses of the perfect crystal, for its lattice, in the DFT code (1 atoms): 5 s on 16 vCPUs (AMD EPYC).", "RPBE single point, with a search for lower electronic states, in the DFT code (108 atoms): 730 s on 16 vCPUs (Intel Xeon).", "RPBE single point, with a search for lower electronic states, in the DFT code, 2 runs (108 to 187 atoms): 24 to 74 s each on one H200.", "r²SCAN relaxation (187 atoms): 13 s on one H200.", "r²SCAN relaxation, 8 runs (187 atoms): 187 to 436 s each on 16 vCPUs (AMD EPYC, Intel Xeon).", "r²SCAN single point, with a search for lower electronic states, in the DFT code, in which at least one calculation stopped for want of memory: 90 s on 16 vCPUs (AMD EPYC).", "r²SCAN single point, with a search for lower electronic states, in the DFT code (187 atoms): 1,660 s on 32 vCPUs (AMD EPYC).", "PBEsol single point, with a search for lower electronic states, in the DFT code, 2 runs (187 atoms): 68 to 77 s each on one H200.", "RPBE single point, with a search for lower electronic states, in the DFT code, 4 runs (187 to 188 atoms): 43 to 84 s each on one H100.", "r²SCAN relaxation, 5 runs (187 to 188 atoms): 52 to 62 s each on one H100.", "r²SCAN single point, with a search for lower electronic states, in the DFT code, 3 runs (187 to 188 atoms): 105 to 353 s each on one H100."]}